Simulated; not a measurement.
{"formula": "MoN", "space_group": "P-6m2", "property": "plasma frequency and Fermi velocity", "method": {"name": "r²SCAN", "program": "The DFT code and BoltzTraP2 26.3.1", "known_error": "In our tests on 28 metals, its plasma frequencies missed the measured ones by 13% in the median and were mostly too high, most of all in the magnets Fe and FeSn, at 1.7 and 2.6 times the measured."}, "notes": ["BoltzTraP2 interpolated the bands from 672 irreducible k-points. The sums over the Fermi surface are at 300 K, without spin–orbit coupling. The plasma frequency is Drude's, unscreened. All electrons are taken to have one mean free path λ, which isn't calculated. Correlations that make electrons heavier are left out."], "caution": "The crystal's structure or ground state is in some doubt; see the notes after the results.", "structure": {"cell": {"a": 2.862, "c": 2.84}, "sites": [["Mo", "1a", 0, 0, 0], ["N", "1d", "1/3", "2/3", 0.5]], "relaxed_in": "r²SCAN", "starting_structure": "a calculated one from the Open Quantum Materials Database"}, "values": {"plasma_frequency_eV": 7.82, "rms_fermi_velocity_1e5_m_per_s": 6.7, "resistivity_times_mean_free_path_1e-16_ohm_m2": 5.47, "lowest_plasma_frequency_eV": 7.36, "highest_plasma_frequency_eV": 8.67, "resistivity_times_mean_free_path_along_best_axis_1e-16_ohm_m2": 4.54, "resistivity_times_mean_free_path_along_worst_axis_1e-16_ohm_m2": 6.1}, "ground_state": {"method": "r²SCAN", "program": "dft", "energy_above_hull_meV_per_atom": 140, "magnetic_order": "none"}, "notes_on_the_results": {"notes": ["The plasma frequency is 7.36 eV in the ab plane and 8.67 along c, with a root mean square of 7.82.", "The resistivity times λ is 6.10 × 10⁻¹⁶ Ω m² in the ab plane and 4.54 along c, with a harmonic mean of 5.47.", "The remaining notes are on the crystal's structure and ground state.", "Another structure of this formula, a measured one (COD 1532798) in space group P6_3mc, lies 107 meV per atom below the crystal."]}, "run_times": {"this_property": ["r²SCAN single point with band energies, 3 runs (2 atoms, 14×14×14 k-mesh): from 3 s (bands at 270 k-points) to 4 s (bands at 672 k-points) on 4 vCPUs (AMD EPYC), summing to 10 s.", "BoltzTraP2, band interpolation and Boltzmann transport, 2 runs (2 atoms): 5 s (2 bands, 270 irreducible k-points) and 8 s (3 bands, 672 irreducible k-points) on 4 vCPUs (AMD EPYC).", "Together these used 92 vCPU-seconds."]}}